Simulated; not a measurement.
{"title": "the first reaction of F₂ near the C–C dimer bond of (*C)₂(*CH)CH, on diamond(100)-(2×1), with one H on each dimer atom", "sort": "an etchant's first reaction at a bond", "process": "chemical etching, by neutral molecules or atoms in a vacuum, with no ions, light or solvent", "equation": "the surface + F₂(g) → 2 F (near the surface, with no covalent bond to it), with none of the surface's bonds parted, where those two aren't free atoms, but lie 1.9 Å apart as the molecule's anion", "notation": "A star marks an atom that is bound to the rest of the solid, a dot a dangling bond, and (g) one molecule or atom in the gas.", "surface": "diamond(100)-(2×1), with one H on each dimer atom.", "molecules": ["F₂, fluorine"], "method": {"slab": "The slab was cut from the bulk crystal, with 8 atomic layers and a back of H-ended dimers. The lowest 3 layers and their H are held. For this record DFT relaxed all but the 64 held atoms of the slab's 160 (C₁₂₈H₃₂), in a periodic cell of 10.06 by 10.06 Å at 90° (1.01 nm²) that is 25 Å high.", "dft": "Plane-wave PAW DFT, with a cutoff of 570 eV (around which the plane waves fade out), a 2×2 mesh of k-points shifted from Γ by 0.5 and 0.5 of a step, Gaussian smearing of 0.01 eV and a dipole correction. Each gas is one molecule in a box, at the same cutoff. Structures were converged on r²SCAN+rVV10's own forces, to 0.03 eV/Å unless a doubt says otherwise, by our optimiser, in which a learned potential only chooses the next point. Each energy is then a single point with a search for lower electronic states, magnetic ones included. The values in HSE06-D3(BJ), rev-vdW-DF2 and RPBE are such single points on r²SCAN+rVV10's structures, and not those methods' own minima or saddles. RPBE has no dispersion term, so can put a state that dispersion binds, as it does a large adsorbed molecule, far too high.", "search": "Paths were searched with the potential PET-MAD (PET-MAD-S 1.6, learned from r²SCAN without spin), with D3(BJ) added. From 3 choices of reacting atoms it relaxed 80 poses with the bonds half made, tried to climb from 11 of them to saddles, and drove the bonds from 10 other starts, and found 10 paths, repeats included. The choices were of these sorts: end on; side on. One of the lowest paths was then tried in DFT. A lower path, or another reaction altogether, may exist. Any barrier between the gas and the path's start wasn't searched for in DFT. Beside those counts, a second search from 30 new starts, with another learned potential, offered DFT two further paths. Paths that begin after some other reaction were refused.", "zero_point_terms": "They are harmonic, from the vibrations of 10 atoms at and around the reacting bonds, with all the others held."}, "known_errors": ["Where 17 saddles from the same search were set against experiments, mostly for small molecules on silicon and metals, r²SCAN+rVV10's energy from the gas was off by 0.38 eV on average (70% of their mean size), and too low in 16. Against seven measured activation energies of eliminations from silanes, halodisilanes and germanes in the gas, r²SCAN+rVV10 with zero-point terms was off by 0.18 eV on average (8%), and missed our mark on the changes between like reactions (0.28 eV off, or about 100% of their mean size). On those molecules ωB97M-V (7%) and CCSD(T) (5%) met our marks. The highest step of one atom's removal didn't predict the measured activation energies of eight whole etches of Si and SiO₂, and missed our mark. Three of those, all by halogens or their atoms, had a stage for which no path to a stable product was found, and the other five were off by 0.8 eV on average (about 80%).", "In a random 44 steps with a whole barrier, a harder search from another seed moved that by a mean 0.04 eV (3%), and lowered no highest saddle by over 0.05 eV, but in two it found only a barrier 0.3 or 0.5 eV (5 or 48%) higher. Of eight with a partial or stray path, it lowered one by 1.05 eV (75% of those barriers' mean). Of 11 with no barrier, it gave a saddle in one. ", "Energies are electronic ones, extrapolated to no smearing, with no zero-point, thermal or entropy terms and no spin–orbit coupling. They hold for this slab and coverage, and the slab's size wasn't varied for this case.", "Only this bond was searched, so the etchant may react more easily at another. "], "doubts": ["Some of these results are doubtful; see the notes after them."], "reacting_bonds": {"mechanism_searched": "A search for the cleavage of just this bond found no path from the whole etchant and surface. So this one asked only for one F–F bond's parting beside it, and the equation tells what followed.", "how_the_search_began": "side on", "bonds_to_break": ["F161–F162"], "pairs_that_the_search_drew_together": ["C113–F161", "C116–F162"], "bonds_free_to_break_or_stay": ["C113–C116"]}, "outcome": "No barrier was found along this path. DFT followed it downhill to the reacted state. It starts 0.31 eV below the reactants apart, with the gas's nearest atom 2.5 Å from one of the surface's.", "values": [{"quantity": "barrier from the path's start to its end", "definition": "No saddle was found, in r²SCAN+rVV10. The other methods didn't test that.", "eV": {"r²SCAN+rVV10": 0.0}}, {"quantity": "reaction energy", "definition": "The energy of the path's end less that of the reactants apart. It's negative where the step releases energy. The product is the minimum in which this path ends, and may not be the lowest.", "eV": {"r²SCAN+rVV10": -0.42, "HSE06-D3(BJ)": 0.32, "rev-vdW-DF2": -0.44, "RPBE": -0.18}, "agreement": "The slab's 3 methods with dispersion disagree on the sign, and span 0.76 eV, or 181% of r²SCAN+rVV10's value. RPBE, without dispersion, has the same sign as r²SCAN+rVV10.", "zero_point_term_to_add_eV": {"r²SCAN+rVV10": -0.03}}], "notes": ["HSE06-D3(BJ)'s values are less sure, since the program warned of the path's end (gap may close)."], "states": {"about": "All of these are r²SCAN+rVV10's, unless a key names another method. An atom's number is its place in the cell, and a bonded neighbour is any atom within about 1.3 times the sum of the covalent radii, which at a saddle can be a mere contact. Energies count from the surface before the step, with any arriving gas far away. Stiff vibrations are the harmonic ones above 1300 cm⁻¹, of the atoms around the reacting bonds alone. Atoms' moments are Hirshfeld's. A slab's gap and edges are those of the whole thin slab at its k-points, surface states and underside included, so they aren't the material's own. Those points omit Γ, so they can overstate even the slab's gap, and serve only to compare states. Where a molecule has no bound empty level, its LUMO is a state of its box. The dipole is the whole cell's, and is positive where its positive end is on top.", "in_order": [{"state": "the surface before the step", "is": "a minimum", "lengths_Å": {"C113–C116": 1.62}, "stiff_vibrations_per_cm": [1301, 3018, 3032], "bonded_neighbours_Å": {"C113": "H145 1.09, C98 1.54, C102 1.54, C116 1.62", "C116": "H148 1.09, C97 1.54, C101 1.54, C113 1.62"}, "bader_charges_e": {"C113": 0.01, "C116": 0.01}, "gap_eV": {"r²SCAN+rVV10": 4.38, "HSE06-D3(BJ)": 4.72}, "band_edges_from_the_vacuum_eV": {"r²SCAN+rVV10": {"highest_filled": -4.65, "lowest_empty": -0.27}, "HSE06-D3(BJ)": {"highest_filled": -5.1, "lowest_empty": -0.39}}, "dipole_e_Å": 0.0}, {"state": "the arriving gas", "is": "a molecule of F₂", "lengths_Å": {"F161–F162": 1.4}, "bonded_neighbours_Å": {"F161": "F162 1.40", "F162": "F161 1.40"}, "bader_charges_e": {"F161": 0.0, "F162": 0.0}, "homo_lumo_gap_eV": {"r²SCAN+rVV10": 4.73, "HSE06-D3(BJ)": 7.19}}, {"state": "the path's start", "is": "no minimum, but the point from which DFT's free relaxation began, as the potential's search placed it", "energy_eV": -0.31, "lengths_Å": {"F161–F162": 1.62, "C113–F161": 3.62, "C116–F162": 3.22, "C113–C116": 1.62}}, {"state": "the path's end", "is": "a minimum", "energy_eV": -0.42, "lengths_Å": {"F161–F162": 1.85, "C113–F161": 2.94, "C116–F162": 2.97, "C113–C116": 1.62}, "stiff_vibrations_per_cm": [1307, 3110, 3114], "bonded_neighbours_Å": {"C113": "H145 1.09, C98 1.53, C102 1.53, C116 1.62", "C116": "H148 1.09, C97 1.54, C101 1.54, C113 1.62", "F161": "none", "F162": "none"}, "bader_charges_e": {"C113": 0.01, "C116": 0.01, "F161": -0.38, "F162": -0.39, "sum over the atoms from the gas": -0.77}, "moments_muB": {"cell": 0.0, "F161": -0.43, "F162": -0.37}, "gap_eV": {"r²SCAN+rVV10": 0.06, "HSE06-D3(BJ)": 0.2}, "dipole_e_Å": -1.48}]}, "structures": {"about": "Positions in Å of the reacting groups and the atoms that hold them, with the vacuum along +z. The minima and saddles are r²SCAN+rVV10's. The slab is periodic in its plane, so two bonded atoms may be printed a cell apart.", "the path's start": "C97 6.29 6.40 12.29; C98 6.29 8.74 12.31; C101 8.80 6.40 12.29; C102 8.80 8.74 12.31; C113 7.55 8.37 13.12; C116 7.55 6.75 13.10; H145 7.55 8.77 14.14; H148 7.55 6.33 14.11; F161 7.18 7.81 16.68; F162 8.62 7.33 16.08", "the path's end": "C97 6.29 6.40 12.28; C98 6.29 8.74 12.30; C101 8.80 6.40 12.28; C102 8.80 8.74 12.30; C113 7.55 8.37 13.11; C116 7.55 6.76 13.10; H145 7.55 8.75 14.13; H148 7.55 6.37 14.11; F161 6.77 7.60 15.84; F162 8.62 7.71 15.69"}, "notes_on_the_results": {"doubts": ["In the path's end the gas has no covalent bond to the surface, but has taken 0.8 of an electron from it by Bader's charges, and the gap is only 0.06 eV. Semilocal DFT favours such a transfer, so that state is probably too low."]}, "run_times": ["search for the step's paths with the learned potential PET-MAD and D3(BJ), 2 runs (162 atoms): 1,891 to 8,475 s each on 16 vCPUs (AMD EPYC).", "starts for a second search with the learned potential PET-MAD and D3(BJ), 2 runs (162 atoms): 214 to 551 s each on 8 vCPUs (AMD EPYC, Intel Xeon).", "searches for saddles and their ends with a learned potential, and not DFT, 2 runs (162 atoms): 102 to 263 s each on one shared H100.", "search for the lowest product with the learned potential PET-MAD and D3(BJ) (162 atoms): 255 s on 16 vCPUs (Intel Xeon).", "r²SCAN+rVV10 relaxation, with the learned potential PET-MAD choosing the steps, 6 runs (160 to 162 atoms): 40 to 406 s each on 16 vCPUs (AMD EPYC, Intel Xeon).", "r²SCAN+rVV10 single point, with a search for lower electronic states, 10 runs (160 to 162 atoms): 102 to 1,022 s each on 16 vCPUs (AMD EPYC, Intel Xeon, Intel Xeon 6975P-C).", "r²SCAN+rVV10 relaxation of a molecule in the DFT code, with the learned potential PET-MAD choosing the steps (2 atoms): 16 s on 8 vCPUs (AMD EPYC).", "r²SCAN+rVV10 single point of a molecule in the DFT code, with a search for lower electronic states (2 atoms): 18 s on 8 vCPUs (AMD EPYC).", "rev-vdW-DF2 single point of a molecule in the DFT code, with a search for lower electronic states (2 atoms): 8 s on 8 vCPUs (AMD EPYC).", "RPBE single point of a molecule in the DFT code, with a search for lower electronic states (2 atoms): 5 s on 8 vCPUs (AMD EPYC).", "HSE06-D3(BJ) single point of a molecule in the DFT code, with a search for lower electronic states (2 atoms): 14 s on 8 vCPUs (AMD EPYC).", "ωB97M-V single point of a molecule in the DFT code, with a search for lower electronic states (2 atoms): 33 s on 8 vCPUs (AMD EPYC).", "rev-vdW-DF2 single point, with a search for lower electronic states, 5 runs (160 to 162 atoms): 58 to 300 s each on 16 vCPUs (AMD EPYC, Intel Xeon).", "RPBE single point, with a search for lower electronic states, 5 runs (160 to 162 atoms): 64 to 183 s each on 16 vCPUs (AMD EPYC, Intel Xeon, Intel Xeon 6975P-C).", "HSE06-D3(BJ) single point, with a search for lower electronic states, 5 runs (160 to 162 atoms): 20 to 30 s each on one H100.", "ωB97M-V single point, with a search for lower electronic states, 3 runs (160 to 162 atoms): 42 to 47 s each on one H100.", "r²SCAN+rVV10 force constants by finite differences in the DFT code, 4 runs (160 to 162 atoms): 600 to 3,969 s each on 16 vCPUs (Intel Xeon).", "r²SCAN+rVV10 force constants by finite differences in the DFT code (2 atoms): 20 s on 8 vCPUs (AMD EPYC).", "single points on a second search's paths with the learned potential PET-MAD and D3(BJ) (162 atoms): 81 s on 4 vCPUs (Intel Xeon).", "r²SCAN+rVV10 search for saddles and their ends in the DFT code, with the learned potential PET-MAD choosing the steps, 2 runs (162 atoms): 1,526 to 1,648 s each on 16 vCPUs (Intel Xeon).", "search for open lines to the bond with the learned potential PET-MAD and D3(BJ) (162 atoms): 1,520 s on 16 vCPUs (Intel Xeon).", "search for an intact product with the learned potential PET-MAD and D3(BJ) (162 atoms): 480 s on 16 vCPUs (Intel Xeon)."]}